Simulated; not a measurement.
{"step": "Al–Sn + HF → Al–F + H–Sn", "site": "one of the stack's own Al–Sn bonds", "place": "0.7 Å into the SnO from interface 1, SnO(001) under amorphous Al₂O₃", "stack": "amorphous Al₂O₃ on SnO(001)", "series": ["the reactions of one bond (at Sn42–Al124, one of the stack's own Al–Sn bonds) in a stack of amorphous Al₂O₃ on SnO(001), by the reagent"], "model": "The clean cell has 221 atoms and is 10.7 × 10.7 Å in the plane. It repeats 15 Å of SnO and 13 Å of amorphous Al₂O₃, with no vacuum. The periodic stack has 15 Å of SnO(001), at its own lattice, and 13 Å of amorphous Al₂O₃, with two abrupt interfaces and no hydrogen. The glass was melted and quenched between the crystal's faces, with springs to keep the crystal whole, on the learned potential NEP89, and then annealed on the learned potential PET-MAD, while a restraint kept the layers from polarising along the normal. This one was chosen from 8 that r²SCAN+rVV10 relaxed, by their energies, gaps, built-in fields and odd coordinations. r²SCAN+rVV10 aged it by keeping whichever of 350 local disturbances lowered it, and relaxed its atoms and its period. Every Sn keeps its four O neighbours, and the outer ones' lone pairs face the glass. Three of those bond to Al, at 2.65 to 2.96 Å, and no other bond crosses. The disorder of so small a cell leaves a built-in field of about 0.2 V/nm in the SnO, in r²SCAN+rVV10. It is one model of many possible local structures.", "method": "Plane-wave PAW DFT in our DFT code, with waves that fade out about a cutoff of 510 eV and end at 561, the one k-point (¼, ¼, ¼) and 0.01 eV of Gaussian smearing. A model of springs sketched routes for this step, with its possible partners and the sides from which they meet. PET-MAD and another learned potential followed those, and proposed 2 routes. The meta-GGA r²SCAN took a single point at each one's top, and relaxed the ends of each, with all atoms free in a fixed lattice. It ran a climbing-image nudged elastic band of five inner images on 1 of them. The screened hybrid HSE06 then relaxed that route's ends and band again. The values in the double range-separated hybrid HISS are single points on HSE06's structures. The values in the GGA RPBE are single points on r²SCAN's structures. In this stack r²SCAN has rVV10 and HSE06 has D3(BJ), and the others have no dispersion. The periodic images of each stage's fitted dipole are removed by this study's own model of layered dielectrics. Every functional's start, top and end were solved with a search for lower electronic states. This is one step at one site of one model, and another mechanism can be lower. The energies have no vibrations, tunnelling or temperature.", "known_errors": "Against 10 measured activation energies of H₂'s reaction with dangling bonds and of the H's loss, with zero-point terms, HSE06 was 0.35 eV off on average (16% of their size). That missed our marks, but beat predicting no change between like cases. The others' mean misses were: HISS 0.36 eV (17%), r²SCAN 0.39 eV (18%). At the Si and Ge of a channel, its barriers counted from H₂ in the gas were on average 0.33 eV too low (21%), and its energies to free an H atom 0.48 eV too high (18%). Some of the measured barriers count from H₂ dissolved in the oxide, which could move that first error by 0.1 eV (6%) either way. Those are all in Si, SiGe, SiC or SiO₂, and no other material's, passivant's or step's energy was checked. In 162 cases drawn at random, a wider search from another seed found a top over 0.1 eV lower in r²SCAN for 11, by up to 1.05 eV (65% of its barrier). In 124 cases, VASP's r²SCAN barrier on the same structures differed by 0.01 eV on average (0.9%).", "notes": ["In HSE06 and r²SCAN an atom over 5 Å away moves by over 0.4 Å between the ends, so the energies may include a change in the stack itself.", "In HSE06 the path passes a well of at least 0.22 eV, so it is more than one step, and only one of its tops was climbed.", "In r²SCAN the path passes a well of at least 0.43 eV, so it is more than one step, and only one of its tops was climbed.", "HSE06's end relaxed to another structure than r²SCAN's, with an atom over 0.7 Å away, so their reaction energies and the barriers from there can't be compared."], "conventions": "The reaction energy is the end's less the start's. Each is this route's own local minimum, with the reactants or the products side by side, and their lowest form can lie well under it. Atoms keep their numbers in the clean stack, but for added ones and the site's own H, which follow those, and z runs across the layers. Each near atom is given in one periodic image, so a bond may cross the cell's edge. An IAO charge is an atom's charge in our DFT code's intrinsic atomic orbitals.", "bonds_in_HSE06": {"broken": ["Sn42–Al124", "F222–H223"], "formed": ["Sn42–F222", "Sn42–H223", "Al124–F222"]}, "barrier_eV": {"HSE06": 1.59, "HISS": 1.81, "r²SCAN": 1.65, "RPBE": 2.2}, "reverse_barrier_eV": {"HSE06": 1.88, "HISS": 2.07, "r²SCAN": 1.62, "RPBE": 1.6}, "reaction_energy_eV": {"HSE06": -0.29, "HISS": -0.26, "r²SCAN": 0.03, "RPBE": 0.6}, "eV over the neutral site alone and HF in the gas": {"start": {"HSE06": -0.4, "HISS": -0.19, "r²SCAN": -0.5, "RPBE": 0.11}, "top": {"HSE06": 1.19, "HISS": 1.62, "r²SCAN": 1.15, "RPBE": 2.31}, "end": {"HSE06": -0.69, "HISS": -0.45, "r²SCAN": -0.47, "RPBE": 0.71}}, "agreement_of_the_functionals": "The hybrids' path and the others' join different structures, so their values can't be compared.", "paths": {"HSE06": {"distance_along_it_angstrom": [0.0, 2.47, 4.77, 7.27, 10.75, 13.78, 17.67], "uncorrected_energy_eV": [0.0, 0.24, 0.02, 0.33, 1.57, -0.15, -0.29], "lengths_angstrom": {"Sn42–Al124": [2.67, 2.65, 2.67, 2.72, 3.48, 3.65, 3.8], "Sn42–F222": [3.34, 3.22, 3.46, 3.27, 2.93, 2.24, 2.35], "Sn42–H223": [3.82, 2.57, 3.86, 3.63, 1.99, 1.71, 1.7], "Al124–F222": [3.33, 3.53, 3.47, 3.19, 1.92, 1.7, 1.7], "F222–H223": [0.96, 0.99, 0.94, 0.94, 1.03, 2.41, 2.46]}}, "r²SCAN": {"distance_along_it_angstrom": [0.0, 1.87, 2.36, 4.56, 7.19, 10.41, 12.65], "uncorrected_energy_eV": [0.0, 0.43, 0.32, 0.0, 0.36, 1.64, 0.02], "lengths_angstrom": {"Sn42–Al124": [2.65, 2.65, 2.63, 2.65, 2.7, 3.38, 3.27], "Sn42–F222": [3.28, 3.27, 3.21, 3.28, 3.18, 2.91, 2.23], "Sn42–H223": [3.77, 2.82, 2.59, 3.77, 3.52, 1.89, 1.72], "Al124–F222": [3.31, 3.43, 3.43, 3.31, 3.12, 1.89, 1.74], "F222–H223": [0.97, 0.94, 0.97, 0.97, 0.95, 1.11, 2.38]}}}, "hydrogen's_vibrations_in_r²SCAN": {"moving_atoms_with_all_others_held": ["H223"], "harmonic_modes_per_cm": {"start": [859, 911, 2995], "top": [551, 850, 1463], "end": [510, 900, 1871]}, "note": "The top's unstable mode needs atoms that are held here, so it isn't among these, and the top's zero-point term keeps a mode too many.", "zero_point_energy_to_add_eV": {"barrier": {"H": -0.118, "D": -0.083}, "reverse_barrier": {"H": -0.026, "D": -0.018}, "reaction_energy": {"H": -0.092, "D": -0.065}}}, "rates": {"about": "Estimates as (kT/h) exp(−barrier/kT), with any zero-point term above, and with no entropy or tunnelling. They are for atoms that already lie as at that end, so the supply of a reactant isn't in them. A barrier under 0.15 eV has none, nor has a path with no top between its ends, or an end that is held or that lies over a dip. The isotope ratio is from the harmonic partition functions of the modes above. An error of 0.1 eV is a factor of 18 at 125 °C, and of 6 at 400 °C.", "forward at 125 °C": {"log10_per_second": {"HSE06": -5.7, "HISS": -8.5, "r²SCAN": -6.5, "RPBE": -13.4}, "rate_over_that_with_D_for_every_moving_H": 2.5}, "forward at 400 °C": {"log10_per_second": {"HSE06": 2.1, "HISS": 0.5, "r²SCAN": 1.7, "RPBE": -2.4}, "rate_over_that_with_D_for_every_moving_H": 1.6}, "reverse at 125 °C": {"log10_per_second": {"HSE06": -10.5, "HISS": -13.0, "r²SCAN": -7.3, "RPBE": -7.0}, "rate_over_that_with_D_for_every_moving_H": 1.2}, "reverse at 400 °C": {"log10_per_second": {"HSE06": -0.7, "HISS": -2.2, "r²SCAN": 1.2, "RPBE": 1.4}, "rate_over_that_with_D_for_every_moving_H": 1.1}}, "electrons_in_HSE06": {"gap of SnO, eV": 0.24, "start": {"iao_charges": {"F222": -0.49, "H223": 0.44, "Sn42": 1.16, "Al124": 1.04}}, "top": {"iao_charges": {"F222": -0.41, "H223": 0.3, "Sn42": 1.02, "Al124": 1.32}}, "end": {"iao_charges": {"F222": -0.55, "H223": -0.13, "Sn42": 1.46, "Al124": 1.37}}}, "ends_in_HSE06": {"start": [{"atom": "F222", "bonds_angstrom": {"H223": 0.959}}, {"atom": "H223", "bonds_angstrom": {"F222": 0.959}}, {"atom": "Sn42", "bonds_angstrom": {"O94": 2.064, "O82": 2.07, "O71": 2.121, "O81": 2.179, "Al124": 2.668}}, {"atom": "Al124", "bonds_angstrom": {"O166": 1.855, "O199": 1.861, "O215": 1.914, "O217": 1.974, "Sn42": 2.668}}], "end": [{"atom": "F222", "bonds_angstrom": {"Al124": 1.698, "Sn42": 2.353}, "bond_angles_degrees": [138.9]}, {"atom": "H223", "bonds_angstrom": {"Sn42": 1.698}}, {"atom": "Sn42", "bonds_angstrom": {"H223": 1.698, "O94": 2.032, "O81": 2.052, "O82": 2.08, "O71": 2.093, "F222": 2.353}}, {"atom": "Al124", "bonds_angstrom": {"F222": 1.698, "O166": 1.842, "O199": 1.859, "O215": 1.909, "O217": 1.954}}]}, "near_atoms_in_HSE06_angstrom": {"start": {"H223": [-1.52, 0.43, 1.77], "F222": [-1.82, 0.19, 0.9], "Sn42": [0.68, -0.42, -1.23], "Al124": [1.19, -1.18, 1.27], "O215": [1.61, 0.51, 2.06], "O71": [-0.73, 0.98, -1.98], "O94": [-0.58, -1.67, -2.28], "O166": [-0.24, -1.66, 2.35], "Sn45": [-2.16, 2.44, -0.99], "O217": [1.28, -3.14, 1.04], "O199": [3.02, -1.44, 1.47], "Al114": [0.65, 1.6, 3.03], "Sn43": [-1.95, -3.01, -1.02], "O82": [1.9, 0.91, -2.24], "O81": [2.1, -1.75, -2.2], "O201": [-0.93, 0.8, 3.23], "Al136": [3.38, 0.03, 2.35], "O169": [-0.35, 3.07, 2.74], "Al138": [-0.84, -0.88, 3.8], "Al143": [0.35, -3.33, 2.53], "Sn48": [3.21, 2.33, -1.01], "Sn35": [0.51, 2.33, -3.34], "Al134": [2.89, -3.16, 1.93], "Sn47": [3.47, -3.14, -1.14], "Al145": [-1.91, 2.56, 3.59], "O219": [1.83, -3.0, 3.48], "Sn40": [3.41, -0.37, -3.34], "O216": [-3.56, 1.72, 3.38]}, "top, those over 0.1 Å from the start": {"H223": [0.0, 0.0, 0.0], "F222": [-0.56, -0.41, 0.76], "Sn42": [0.98, -0.15, -1.72], "Al124": [0.94, -1.28, 1.57], "O215": [1.46, 0.38, 2.25], "O71": [-0.47, 1.16, -2.6], "O94": [-0.37, -1.53, -2.59], "O166": [-0.41, -1.84, 2.69], "Sn45": [-1.87, 2.45, -1.37], "O217": [1.07, -3.18, 1.22], "O199": [2.82, -1.53, 1.6], "Al114": [0.51, 1.46, 3.24], "Sn43": [-1.78, -2.9, -1.33], "O82": [2.22, 1.19, -2.69], "O81": [2.33, -1.5, -2.58], "O201": [-1.03, 0.71, 3.61], "Al136": [3.24, -0.08, 2.49], "O169": [-0.48, 2.94, 2.88], "Al138": [-0.98, -0.98, 4.08], "Al143": [0.21, -3.47, 2.75], "Sn48": [3.43, 2.48, -1.32], "Sn35": [0.77, 2.6, -3.73], "Al134": [2.71, -3.24, 2.08], "Sn47": [3.57, -2.9, -1.35], "Al145": [-2.01, 2.4, 3.77], "O219": [1.72, -3.12, 3.65], "Sn40": [3.71, -0.2, -3.68], "O216": [-3.69, 1.6, 3.52]}, "end, those over 0.1 Å from the start": {"H223": [0.57, 1.04, -0.13], "F222": [0.72, -1.42, -0.1], "Sn42": [0.61, 0.33, -1.67], "Al124": [1.3, -1.7, 1.47], "O215": [1.68, 0.03, 2.18], "O71": [-0.79, 1.62, -2.56], "O94": [-0.7, -1.02, -2.43], "O166": [-0.16, -2.12, 2.52], "Sn45": [-2.18, 2.87, -1.33], "O217": [1.44, -3.64, 1.3], "O199": [3.13, -1.91, 1.71], "Al114": [0.73, 1.15, 3.16], "Sn43": [-2.13, -2.5, -1.26], "O82": [1.9, 1.67, -2.61], "O81": [2.0, -0.96, -2.45], "O201": [-0.83, 0.41, 3.49], "Al136": [3.46, -0.39, 2.51], "O169": [-0.24, 2.65, 2.84], "Al138": [-0.77, -1.27, 3.93], "Al143": [0.45, -3.77, 2.75], "Sn48": [3.16, 2.91, -1.28], "Sn35": [0.5, 3.06, -3.67], "Al134": [2.98, -3.59, 2.25], "Sn47": [3.32, -2.5, -1.36], "Al145": [-1.8, 2.1, 3.72], "O219": [1.9, -3.44, 3.74], "Sn40": [3.36, 0.23, -3.65], "O216": [-3.48, 1.31, 3.49]}}, "run_times": ["r²SCAN relaxation in our DFT code (221 atoms): 80 s on 16 vCPUs (AMD EPYC).", "r²SCAN single point with a search for lower states in our DFT code, 4 runs (221 to 223 atoms): 106 to 344 s each on 16 vCPUs (AMD EPYC, Intel Xeon).", "sketches of the reaction's routes from a model of springs: 4 s on 2 vCPUs (AMD EPYC).", "searches for saddles and their ends with a learned potential, and not DFT (223 atoms): 44 s on one shared H100.", "r²SCAN single point in our DFT code, 2 runs (223 atoms): 34 to 129 s each on 16 vCPUs (AMD EPYC, Intel Xeon).", "r²SCAN relaxation of a reaction's end in our DFT code, 4 runs (223 atoms): 185 to 509 s each on 16 vCPUs (AMD EPYC, Intel Xeon).", "search of the reaction's routes with the learned potential PET-MAD (223 atoms): 1,053 s on 16 vCPUs (AMD EPYC).", "r²SCAN elastic band in our DFT code (223 atoms): 1,481 s on 16 vCPUs (Intel Xeon).", "HSE06 relaxation in our DFT code (221 atoms): 338 s on 16 vCPUs (AMD EPYC).", "HSE06 single point with a search for lower states in our DFT code (221 atoms): 36 s on one H200.", "HSE06 relaxation of a reaction's end in our DFT code, 2 runs (223 atoms): 473 to 659 s each on 16 vCPUs (AMD EPYC, Intel Xeon 6975P-C).", "HSE06 elastic band in our DFT code (223 atoms): 3,074 s on 32 vCPUs (AMD EPYC).", "HSE06 single point with a search for lower states in our DFT code, 3 runs (223 atoms): 641 to 1,563 s each on 32 vCPUs (AMD EPYC, Intel Xeon).", "HISS single point with a search for lower states in our DFT code, 3 runs (223 atoms): 678 to 1,927 s each on 32 vCPUs (AMD EPYC, Intel Xeon).", "HISS single point with a search for lower states in our DFT code (221 atoms): 60 s on one H200.", "RPBE single point with a search for lower states in our DFT code, 4 runs (221 to 223 atoms): 91 to 133 s each on 16 vCPUs (AMD EPYC, Intel Xeon, Intel Xeon 6975P-C).", "r²SCAN displacements of hydrogen in our DFT code, 3 runs (223 atoms): 252 to 285 s each on 16 vCPUs (AMD EPYC, AMD EPYC 9755, Intel Xeon)."]}